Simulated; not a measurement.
{"formula": "RbAgMgSe2", "space_group": "Cmme", "property": "band gap", "method": {"name": "HSE06, without phonons or spin–orbit coupling, but for the values that name the coupling", "program": "dft", "known_error": "In our tests on 80 compounds of Cu or Ag, HSE06 missed the measured gap by 0.35 eV on average, and was usually too narrow."}, "values": {"band_gap_eV": 2.84, "gap_type": "direct", "valence_top_at": "Γ", "conduction_bottom_at": "Γ", "least_direct_gap_eV": 2.84, "band_gap_with_spin_orbit_eV": 2.84}, "structure": {"cell": {"a": 6.257, "b": 14.265, "c": 6.259}, "sites": [["Rb", "4g", 0, 0.25, 0.2275], ["Ag", "4c", 0, 0, 0], ["Mg", "4b", 0.25, 0, 0.5], ["Se", "8m", 0, 0.1143, 0.7035]], "relaxed_in": "r²SCAN+rVV10", "starting_structure": "a calculated one from the Alexandria database"}, "ground_state": {"method": "r²SCAN+rVV10", "program": "dft", "energy_above_hull_meV_per_atom": 19, "band_gap_eV": 2.35, "magnetic_order": "none"}, "notes_on_the_results": {"notes": ["Spin–orbit coupling doesn't change the gap in r²SCAN on this structure, and so is taken not to change HSE06's."]}, "run_times": {"this_property": ["HSE06 single point with band energies (10 atoms, 36 k-points, bands at 2 k-points): 34 s on 16 vCPUs (Intel Xeon).", "r²SCAN single point, 2 runs (10 atoms): 12 s (36 k-points) and 35 s (144 k-points) on 4 vCPUs (Intel Xeon).", "r²SCAN single point with band energies, 2 runs (10 atoms, 36 k-points): 17 s (bands at 4 k-points) and 43 s (bands at 63 k-points) on 4 vCPUs (Intel Xeon).", "r²SCAN+SOC single point with band energies (10 atoms, 36 k-points, with a search for the band edges over many further k-points): 20 s on 16 vCPUs (Intel Xeon).", "Together these used 22 vCPU-minutes.", "Of these, the runs added for a study of the band edges with spin–orbit coupling (methods run: r²SCAN, r²SCAN+SOC) used 12 vCPU-minutes.", "A calculation may also rest on runs that weren't added for it."]}}